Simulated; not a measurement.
{"formula": "SrGdAuTe3", "space_group": "Cmcm", "property": "Mössbauer parameters", "of": {"nucleus": "197Au"}, "method": {"name": "r²SCAN+rVV10", "program": "dft", "known_error": "Those of linear gold(I) were 11 to 38% too small, and those of square-planar gold(III) up to 1.9 mm/s off, most of all where the measured one is near zero. These runs use the DFT code's usual PAW data, as the ground state did."}, "notes": ["The hyperfine field rests on the calculated magnetic order, leaves out its orbital and dipolar parts, which can be as large, and isn't given as a value. It has hardly been tested at this nucleus, and may be several times off.", "Spin–orbit coupling is left out, which can move the gradients at and beside Gd, Au and Te. In our tests it moved some heavy elements' by next to nothing, and Bi's in Bi₂Se₃ by over half.", "The gradients are those of the magnetic state, whose order, uneven filling of the orbitals or slight distortion can give a site a gradient or an asymmetry that the structure's symmetry forbids.", "Where the asymmetry is near 1, the signs and Vzz's axis say little.", "The remaining notes are on the crystal's structure and ground state.", "Without spin–orbit coupling, a narrow gap in r²SCAN+rVV10 of a compound of Sb, Te, Hg or Tl can be too wide as well as too narrow.", "With spin–orbit coupling a gap in r²SCAN+rVV10 is usually too narrow, so it needn't be nearer the real one than the gap without.", "r²SCAN+rVV10 can choose the wrong magnetic order, or give one to a crystal that really has none."], "caution": "The crystal's structure or ground state is in some doubt; see the notes after the results.", "structure": {"cell": {"a": 4.373, "b": 14.658, "c": 11.388}, "sites": [["Sr", "4c", 0, 0.2371, 0.25], ["Gd", "4a", 0, 0, 0], ["Au", "4c", 0, 0.5325, 0.25], ["Te", "4c", 0, 0.9119, 0.25], ["Te", "8f", 0, 0.3549, 0.5567]], "relaxed_in": "r²SCAN+rVV10", "starting_structure": "a calculated one from the Alexandria database"}, "values": {"sites": {"Au": {"isomer_shift_mm_per_s": null, "quadrupole_splitting_mm_per_s": 0.73, "Vzz_1e21_V_per_m2": 6.19, "asymmetry": 0.82, "Vzz_axis": "along a", "contact_hyperfine_field_T": null}}}, "ground_state": {"method": "r²SCAN+rVV10", "program": "dft", "energy_above_hull_meV_per_atom": 4, "magnetic_order": "antiferromagnetic", "kind_of_order_is_decided_in_this_method": false}, "notes_on_the_results": {"notes": ["The parameters are for atoms at rest. Velocities are for the γ ray of 77.3 keV. The splitting has the sign of eQVzz, for the ground level's tabulated quadrupole moment Q of +547 mb (Stone, IAEA, INDC(NDS)-0833, 2021).", "At Au the isomer shift comes out as −0.48 mm/s.", "At Au the calculation gives a contact hyperfine field of zero.", "By Löwdin's projections in the DFT code, Au's d orbitals hold 9.76 electrons, and dxy + dx²−y² − (dxz + dyz)/2 − dz² is −0.01, with z along the axis of Vzz. These counts move charge from anions to cations, so they compare only between sites with like neighbours, and to about 0.03 electron. A positive imbalance makes Vzz more positive, but uneven p orbitals, which aren't counted, often outweigh it.", "The isomer shift is against a source in Pt, from the density at the nucleus by a straight line that is fitted to the measured shifts of 12 sites. It misses those by nearly a fifth of their range, so the shift isn't given as a value.", "The remaining notes are on the crystal's structure and ground state.", "The magnetic order is undecided, since the lowest states are too close to rank with confidence.", "The gap depends on the order: in r²SCAN+rVV10 and on the same k-points, another state, with a net moment of 7.0 μB per formula unit, has a gap that is 0.17 eV narrower."]}, "run_times": {"this_property": ["r²SCAN+rVV10 single point with electric field gradients (12 atoms, 120 k-points, spin-polarised): 2.2 min on 4 vCPUs (Intel Xeon).", "r²SCAN+rVV10 single point (12 atoms, 120 k-points, spin-polarised): 2.2 min on 16 vCPUs (Intel Xeon).", "Together these used 45 vCPU-minutes."]}}